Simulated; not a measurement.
{"material": "amorphous Si₆₂B₃₃H₅ at 2.071 g/cm³", "family": "covalent amorphous films", "design": {"base": "Si", "second": "H", "second_percent": 5, "third": "B", "third_percent": 33, "fourth": null, "fourth_percent": 0, "packing": 89}, "nominal_atomic_percent": {"B": 33.0, "H": 5.0, "Si": 62.0}, "method": "One cell of this glass, which learned potentials quenched from the melt and DFT then relaxed. One cell's values scatter about the glass's. Springs hindered gas molecules from forming while it was hot, and where there is Si they also hinder any O from bonding to C or H. The density is an input. So fast a quench leaves far more dangling bonds than a real film has, and the composition may really crystallise or unmix. VASP then calculated the cells in r²SCAN+rVV10 at one k-point, without spin. A cell counts as relaxed if no force is over 0.15 eV/Å. A learned potential proposes how the ions follow a strain or a field, and directions in which it slides are pinned. That can leave one cell's modulus a fifth too high. The moduli are Voigt's averages, an upper bound. Neighbours are counted within 0.4 Å of the sum of their covalent radii but not across four-membered rings, and their means are over the atoms other than hydrogen. The mean bond length averages each kind of bond's median, and leaves out bonds to hydrogen. The formation energy is from the elements' crystals and molecules, whose runs had their own cutoff and k-meshes, with no correction. The electrons' responses are plain r²SCAN's. The spectrum is of independent electrons on a finer mesh, with the empty bands raised by HSE06's shift. The index is at 633 nm, from ε∞ in a finite field, with that spectrum's dispersion. A defect's absorption can pull a cell's index below √ε∞.", "check_against_measurements": {"summary": "Against measurements on deposited films, at their measured densities, this method's mean error, and its root-mean-square error in a change, were: Young's modulus 15% high and 31% (9 cases, and 4 with no value); index 31% high and 76% (10 cases, and 7 with no value); dielectric constant κ 4% low and 23% (13 cases, and 1 with no value). Over amorphous materials of all sorts, they were 1% high and 2% for 50 bond lengths, and 1% high and 13% for 53 coordination numbers. The index did no better than predicting no change. No formation energy or thermal conductivity was compared.", "properties": {"Young's modulus": {"bar": "missed, with an error in a change of 31%, against a bar of 22% and 143% for predicting no change", "least_change_taken_as_resolved": "37%"}, "dielectric constant κ": {"bar": "missed, with an error in a change of 23%, against a bar of 15% and 40% for predicting no change", "least_change_taken_as_resolved": "27%"}, "mean bond length": {"bar": "missed, with an error in a change of 2.7% among films, against a bar of 2% and 22% for predicting no change", "least_change_taken_as_resolved": "4%"}, "mean coordination number": {"bar": "missed, with an error in a change of 13% (15% among films), against a bar of 10% and 69% for predicting no change", "least_change_taken_as_resolved": "17%"}}, "failed": {"refractive index": "an error in a change of 76%, against a bar of 3.5% and 18% for predicting no change"}}, "atoms_in_the_cell": {"B": 35, "H": 5, "Si": 65}, "density_g_per_cm3": 2.071, "youngs_modulus_gpa": 104.913, "mean_coordination": 4.51, "mean_bond_length_angstrom": 2.148, "formation_energy_ev_per_atom": 0.318, "pressure_gpa": -4.349, "bulk_modulus_gpa": 59.706, "shear_modulus_gpa": 43.455, "failures": [], "structure_from_the_learned_potential": {"cubic_cell_side_angstrom": 12.099, "positions_angstrom": {"B": [[10.363, 1.526, 9.848], [8.273, 11.469, 0.296], [1.54, 3.806, 11.746], [1.695, 6.278, 11.429], [11.207, 7.117, 6.21], [3.173, 6.63, 0.231], [11.613, 2.702, 9.694], [7.839, 0.388, 8.875], [9.705, 2.415, 5.854], [10.504, 3.788, 6.499], [10.031, 11.102, 0.084], [4.064, 5.096, 0.828], [11.366, 2.438, 5.848], [9.032, 1.514, 4.573], [1.647, 6.795, 1.037], [3.067, 3.557, 0.476], [10.654, 10.596, 10.655], [9.583, 0.547, 8.452], [5.784, 5.214, 0.688], [7.376, 1.484, 10.209], [3.04, 4.348, 2.107], [0.624, 2.007, 5.029], [6.951, 3.857, 0.904], [3.062, 6.149, 1.932], [7.676, 0.986, 11.901], [1.495, 3.723, 1.516], [8.893, 10.259, 11.195], [4.305, 7.586, 8.457], [6.657, 4.457, 11.384], [10.903, 11.939, 9.417], [8.878, 2.12, 10.931], [1.544, 5.358, 2.259], [11.037, 0.133, 11.14], [0.717, 2.678, 10.844], [8.737, 1.911, 9.132]], "H": [[7.244, 8.89, 7.874], [7.07, 0.199, 7.979], [4.892, 7.562, 7.405], [10.552, 10.606, 1.028], [8.574, 9.118, 11.352]], "Si": [[8.043, 5.69, 7.839], [5.176, 3.61, 8.133], [8.895, 11.69, 3.949], [3.872, 3.399, 3.75], [7.516, 10.79, 2.1], [7.245, 6.073, 5.526], [0.708, 0.855, 11.787], [7.657, 8.414, 2.342], [7.045, 11.452, 10.677], [1.977, 10.512, 9.764], [4.675, 9.04, 4.45], [4.385, 8.28, 0.065], [5.434, 5.16, 4.212], [9.442, 6.94, 1.954], [10.415, 1.245, 2.722], [11.019, 8.72, 4.97], [6.69, 3.548, 6.292], [2.558, 8.56, 8.436], [4.416, 7.053, 3.146], [1.158, 6.823, 5.932], [9.646, 0.994, 0.47], [2.926, 11.989, 11.489], [8.708, 3.35, 7.573], [5.182, 11.031, 2.838], [8.894, 5.524, 3.799], [3.212, 4.999, 11.022], [1.422, 1.979, 9.048], [0.327, 5.22, 0.528], [5.434, 7.886, 10.057], [0.903, 10.14, 4.853], [5.308, 1.382, 3.127], [6.753, 5.929, 10.001], [8.694, 9.161, 7.634], [0.884, 7.369, 9.906], [8.913, 9.743, 5.364], [5.948, 7.167, 1.367], [3.633, 10.429, 1.113], [6.212, 1.929, 0.951], [0.504, 5.946, 3.842], [9.932, 7.143, 7.789], [0.617, 11.985, 8.405], [10.162, 5.681, 12.003], [7.04, 8.361, 4.672], [10.132, 0.547, 6.432], [1.571, 4.797, 7.123], [8.612, 3.903, 11.814], [1.575, 10.328, 2.489], [7.137, 2.269, 4.308], [0.551, 2.286, 2.952], [9.116, 10.766, 9.19], [0.348, 0.146, 5.942], [11.369, 7.75, 2.877], [5.855, 2.836, 10.275], [2.996, 3.003, 7.663], [10.771, 5.348, 5.215], [0.653, 8.59, 1.19], [4.483, 5.659, 9.108], [0.551, 0.258, 1.94], [7.192, 4.213, 2.874], [11.02, 6.115, 9.595], [2.535, 8.839, 5.999], [2.249, 3.032, 5.478], [4.181, 1.987, 11.782], [11.634, 4.056, 8.184], [0.202, 9.369, 10.992]]}}, "structure_relaxed_by_dft": {"cubic_cell_side_angstrom": 12.099, "positions_angstrom": {"B": [[10.367, 1.507, 9.843], [8.263, 11.433, 0.324], [1.558, 3.829, 11.714], [1.711, 6.32, 11.411], [11.19, 7.144, 6.161], [3.196, 6.663, 0.218], [11.601, 2.675, 9.678], [7.836, 0.378, 8.858], [9.692, 2.355, 5.884], [10.503, 3.81, 6.41], [10.038, 11.106, 0.117], [4.104, 5.113, 0.811], [11.368, 2.472, 5.779], [9.134, 1.457, 4.447], [1.66, 6.83, 1.022], [3.105, 3.589, 0.451], [10.636, 10.561, 10.682], [9.559, 0.471, 8.455], [5.831, 5.226, 0.687], [7.366, 1.444, 10.196], [3.069, 4.377, 2.097], [0.619, 1.99, 5.017], [6.951, 3.844, 0.911], [3.081, 6.172, 1.92], [7.661, 0.967, 11.901], [1.521, 3.75, 1.505], [8.9, 10.235, 11.237], [4.336, 7.597, 8.397], [6.66, 4.409, 11.383], [10.908, 11.943, 9.429], [8.875, 2.081, 10.953], [1.559, 5.388, 2.246], [11.027, 0.124, 11.156], [0.721, 2.675, 10.849], [8.756, 1.901, 9.158]], "H": [[7.212, 8.813, 8.011], [7.064, 0.19, 7.96], [4.878, 7.595, 7.313], [10.545, 10.617, 1.083], [8.598, 9.082, 11.369]], "Si": [[8.038, 5.66, 7.807], [5.171, 3.646, 8.151], [8.569, 11.627, 4.149], [3.874, 3.374, 3.747], [7.528, 10.735, 2.134], [7.237, 6.049, 5.511], [0.653, 0.877, 11.876], [7.651, 8.389, 2.369], [6.961, 11.378, 10.683], [1.985, 10.554, 9.795], [4.646, 9.04, 4.481], [4.408, 8.298, 0.026], [5.41, 5.155, 4.145], [9.439, 6.946, 1.946], [10.447, 1.478, 2.69], [10.973, 8.762, 4.931], [6.718, 3.571, 6.313], [2.607, 8.614, 8.456], [4.409, 7.079, 3.139], [1.158, 6.872, 5.923], [9.622, 0.984, 0.498], [2.871, 12.011, 11.555], [8.757, 3.286, 7.555], [5.176, 11.011, 2.869], [8.878, 5.516, 3.8], [3.232, 5.035, 11.018], [1.472, 1.998, 9.082], [0.351, 5.242, 0.52], [5.493, 7.897, 10.017], [0.887, 10.123, 4.857], [5.346, 1.375, 3.144], [6.746, 5.9, 10.033], [8.66, 9.073, 7.726], [0.918, 7.405, 9.867], [8.805, 9.677, 5.461], [5.957, 7.177, 1.361], [3.606, 10.422, 1.141], [6.216, 1.91, 0.959], [0.532, 5.997, 3.84], [9.96, 7.089, 7.759], [0.615, 12.016, 8.377], [10.178, 5.666, 11.979], [6.994, 8.307, 4.695], [10.169, 0.516, 6.442], [1.604, 4.817, 7.031], [8.625, 3.902, 11.816], [1.547, 10.355, 2.5], [7.21, 2.286, 4.295], [0.578, 2.371, 2.897], [9.102, 10.732, 9.238], [0.378, 0.115, 5.91], [11.343, 7.791, 2.858], [5.843, 2.802, 10.265], [3.006, 3.035, 7.639], [10.765, 5.373, 5.156], [0.647, 8.615, 1.193], [4.492, 5.7, 9.075], [0.425, 0.28, 2.032], [7.2, 4.23, 2.856], [11.083, 6.089, 9.579], [2.525, 8.857, 6.044], [2.223, 3.065, 5.459], [4.182, 1.976, 11.789], [11.695, 4.011, 8.103], [0.187, 9.363, 10.994]]}}, "run_times": ["melt and quenches on learned NEPs in LAMMPS, and an anneal on PET-MAD-S 1.6, 6 runs (101 to 106 atoms): 2,231 to 5,344 s each on 4 vCPUs (AMD EPYC, Intel Xeon).", "r²SCAN+rVV10 relaxation in VASP, 6 runs (101 to 106 atoms): 286 to 1,062 s each on 16 vCPUs (AMD EPYC).", "r²SCAN response to a field in VASP, 3 runs (104 to 105 atoms): 828 to 1,594 s each on 16 vCPUs (AMD EPYC, Intel Xeon).", "r²SCAN+rVV10 force constants in VASP, 3 runs (104 to 105 atoms): 366 to 943 s each on 16 vCPUs (AMD EPYC).", "r²SCAN+rVV10 elastic constants in VASP, 6 runs (101 to 106 atoms): 620 to 1,043 s each on 16 vCPUs (AMD EPYC, Intel Xeon).", "HSE06 levels in VASP, 4 runs (101 to 105 atoms): 64 to 155 s each on 16 vCPUs (AMD EPYC).", "r²SCAN optical spectrum in VASP, 4 runs (101 to 105 atoms): 261 to 464 s each on 16 vCPUs (AMD EPYC).", "r²SCAN response to a field in VASP, with no result: 76 s on 16 vCPUs (AMD EPYC)."]}